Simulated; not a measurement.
{"formula": "CoTiO3", "space_group": "R-3", "property": "the optical frequencies, with the atoms that move in each", "method": {"name": "lattice dynamics at Γ, starting from the crystal as relaxed in B3LYP", "program": "our DFT code", "run_in": "B3LYP", "as_run": ["Our DFT code calculated the vibrations at Γ by perturbation theory in B3LYP, for the relaxed crystal, in its magnetic order. The force constants come from a coarser k-mesh than usual, on which soft polar vibrations come out too soft."], "in_general": "The harmonic frequencies at the zone centre of the primitive cell are calculated in the ground state's own method and magnetic order, for a metal or an insulator. They leave out the longitudinal shift, anharmonicity and the rest of the zone, so they can't show that a crystal is stable. Against 15 or more crystals' measurements, r²SCAN's and HSE06's highest frequency was typically 2 or 3% off, more if soft. Our DFT code gives the force constants, or VASP the forces on displaced atoms, from which our own scripts take them. The scripts impose the crystal's symmetry and the acoustic sum rule, and find the modes."}, "notes": ["Our DFT code calculated the vibrations at Γ by perturbation theory in B3LYP, for the relaxed crystal, in its magnetic order. The force constants come from a coarser k-mesh than usual, on which soft polar vibrations come out too soft."], "values": {"lowest_optical_vibration_at_Γ_in_cm⁻¹": 154, "highest_vibration_at_Γ_without_the_longitudinal_shift_in_cm⁻¹": 698}, "structure": {"cell": {"a": 5.096, "c": 14.06}, "sites": [["Co", "6c", 0, 0, 0.1434], ["Ti", "6c", 0, 0, 0.3552], ["O", "18f", 0.0158, 0.3709, 0.9214]], "relaxed_in": "B3LYP", "starting_structure": "a measured one from the Crystallography Open Database"}, "notes_on_the_results": {"notes": ["Optical vibrations at Γ in cm⁻¹, each with the element that has the largest share of its kinetic energy: 154 (90% Co), 203 (×2, 89% Co), 216 (54% Co), 218 (×2, 46% Co), 240 (89% Ti), 268 (×2, 93% O), 282 (×2, 72% O), 319 (×2, 49% O), 384 (62% O), 385 (100% O), 409 (×2, 92% O), 461 (×2, 64% O), 464 (100% O), 480 (69% O), 496 (×2, 87% O), 590 (×2, 88% O), 683 (95% O), 698 (99% O). In a polar crystal these are the transverse frequencies.", "Each element's frequency in cm⁻¹, if one of its atoms moved in every primitive cell, all in step, with the other atoms held, as a root mean square over sites and directions: Co 199, Ti 334 and O 444. The root mean square of all the frequencies at Γ, with the three acoustic ones as zero, is 385 cm⁻¹."]}, "run_times": {"this_calculation": ["Our DFT code, B3LYP DFPT Γ-point phonons with their ground state (20 atoms, 25 k-points, spin-polarised): 51 min on 32 vCPUs (Intel Xeon)."]}}